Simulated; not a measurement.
{"formula": "Rb2Co3S4", "space_group": "Ibam", "property": "surface energy and band edges", "of": {"face": "(1 1 0)", "termination": "Rb, with 2 S at 0.16 Å beneath it as cut"}, "method": {"name": "r²SCAN on a slab, with HSE06 for the band edges that are marked so", "program": "dft", "known_error": "Magnets with a gap are untested, and on ten faces of other crystals ionisation energies were on average 0.8 eV too low in r²SCAN and 0.4 eV off in HSE06, and up to 1.7 and 1.1 too low."}, "notes": ["The slab was started in the crystal's magnetic order, and no other was tried at the face.", "The moments are sizes, for each element's outermost atoms, however deep those lie. Each is within a sphere whose radius is about 0.4 of its atom's shortest bond, so a change in that bond at the face changes the value by that alone.", "The cut breaks 14.5 Rb–S (3.42 to 3.52 Å) and 4.8 Co–S (2.29 Å) bonds per nm², besides 2.4 Co–Co (2.83 Å) contacts, for the two new faces together.", "The slab's atoms weren't shaken in DFT, so any distortion that orders the orbitals at the face may have been missed. In our tests with a U on six faces whose ions have a choice of orbitals, shaking lowered two surface energies, by 12 and 23%.", "The slab is bare and stoichiometric. A learned potential (PET-OMat) chose its cut and starting positions, from which r²SCAN relaxed it, with its middle held. A reconstruction may have been missed.", "The remaining notes are on the crystal's structure and ground state.", "r²SCAN's large moments can open a gap in a chalcogenide or pnictide of Fe, Co or Ni that is really a metal, as FeSe is, though a real gap may also be over twice as wide.", "r²SCAN can choose the wrong magnetic order, or give one to a crystal that really has none."], "caution": "The crystal's structure or ground state is in some doubt; see the notes after the results.", "structure": {"cell": {"a": 5.568, "b": 11.051, "c": 13.331}, "sites": [["Rb", "8j", 0.2339, 0.3786, 0], ["Co", "4a", 0, 0, 0.25], ["Co", "8g", 0, 0.2656, 0.25], ["S", "16k", 0.2242, 0.1314, 0.1557]], "relaxed_in": "r²SCAN", "starting_structure": "a calculated one from the Materials Project", "slab": {"atoms": 108, "thickness_A": 29.7, "surface_cell": {"a": 9.11, "b": 9.11, "gamma": 94.1}}}, "values": {"surface_energy_J_per_m2": 0.48, "ionisation_energy_eV": 4.07, "electron_affinity_eV": 3.11, "ionisation_energy_hse06_eV": 5.03, "electron_affinity_hse06_eV": 2.38, "gap_at_face_eV": 0.96, "tensile_surface_stress_averaged_over_directions_N_per_m": 0.1, "outer_atoms_move_out_from_slab_middle_A": {"Rb": 0.0}, "moment_within_spheres_of_topmost_atoms_μB": {"Co": 2.06}, "their_moment_within_spheres_in_the_crystal_μB": {"Co": 2.18}}, "ground_state": {"method": "r²SCAN", "program": "dft", "energy_above_hull_meV_per_atom": 0, "magnetic_order": "antiferromagnetic"}, "notes_on_the_results": {"notes": ["Another cut of this face gives 0.65 J/m².", "The remaining notes are on the crystal's structure and ground state.", "A non-collinear magnetic order, of which none was calculated, is likely to be lower.", "In its magnetic order, a distortion strains the crystal by up to 0.4% and shifts atoms by up to 0.03 Å, which is averaged out in the structure that is given."]}, "run_times": {"this_property": ["The learned potential PET-OMat, first guess at the structure, which DFT may not use (36 atoms): 11 s on 4 vCPUs (AMD EPYC).", "The learned potential PET-OMat, screening and relaxations of candidate slabs, 4 runs: from 63 s (at most 96 atoms, 1 face) to 4.4 min (at most 193 atoms, 7 faces) on 16 vCPUs, summing to 9.8 min.", "r²SCAN relaxation in a fixed cell, 10 runs (spin-polarised, cell with vacuum): from 1.8 min (72 atoms, 9 k-points, 5 steps) to 7.7 min (144 atoms, 6 k-points, 2 steps) on 16 vCPUs, summing to 47 min.", "r²SCAN single point, 18 runs (spin-polarised): from 27 s (36 atoms, 4×4×4 k-mesh) to 8.1 min (108 atoms, 16 k-points, cell with vacuum) on 16 vCPUs, summing to 65 min.", "r²SCAN single point with band energies, 7 runs (spin-polarised): from 17 s (36 atoms, 12 k-points, bands at 1 k-point) to 14 min (108 atoms, 16 k-points, bands at 14 k-points, cell with vacuum) on 16 vCPUs (AMD EPYC), summing to 51 min.", "HSE06 single point with band energies (36 atoms, 12 k-points, bands at 5 k-points, spin-polarised): 3.3 min on 32 vCPUs (Intel Xeon).", "HSE06 single point (108 atoms, 2 k-points, spin-polarised, cell with vacuum): 15 min on 32 vCPUs (Intel Xeon).", "HSE06 single point, 4 runs (72 atoms, 4 k-points, spin-polarised, cell with vacuum): 6.7 to 12 min each on 16 vCPUs (AMD EPYC), summing to 38 min.", "Together these used 66 vCPU-hours.", "These runs were for 5 cuts of its faces together."]}}